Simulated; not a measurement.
{"formula": "Cs2Li3I5", "space_group": "C2/m", "property": "refractive index and optical absorption", "method": {"name": "r²SCAN+rVV10 by independent particles, moved to HSE06's gap, without excitons, local fields, phonons or spin–orbit coupling", "program": "dft", "known_error": "In our tests on 54 crystals with direct gaps over 1.2 eV, it missed the refractive index measured below the gap by 3% on average, while Abbe numbers were about a quarter too high, and absorption near the edge was often only half the measured."}, "notes": ["If p, d or f levels of I form a band edge, spin–orbit coupling mixes them, which can shrink the spread between polarisations.", "The onsets rest on HSE06's gap, which is too narrow in such halides, and leave out excitons, which lower a real edge and so take back part of that error. In our tests on five, that gap lay from 1.5 eV under the measured edge of absorption to 0.3 above it.", "The remaining notes are on the crystal's structure and ground state.", "The gap of a halide in r²SCAN+rVV10 is typically 25 to 35% too narrow, by our tests.", "With spin–orbit coupling a gap in r²SCAN+rVV10 is usually too narrow, so it needn't be nearer the real one than the gap without."], "caution": "Some of these results are doubtful; see the notes after them.", "structure": {"cell": {"a": 16.652, "b": 4.653, "c": 10.834, "beta": 115.58}, "sites": [["Cs", "4i", 0.1841, 0, 0.7256], ["Li", "2a", 0, 0, 0], ["Li", "4i", 0.4489, 0, 0.7071], ["I", "2d", 0, 0.5, 0.5], ["I", "4i", 0.1418, 0, 0.3079], ["I", "4i", 0.3972, 0, 0.0588]], "relaxed_in": "r²SCAN+rVV10", "starting_structure": "a calculated one from the Materials Project"}, "values": {"refractive_index_at_long_wavelengths": 1.83, "electronic_permittivity": 3.37, "refractive_index_at_589_nm": 1.88, "refractive_index_at_589_nm_by_polarisation": {"along b": 1.87, "at 10° from c": 1.88, "nearly perpendicular to the bc plane": 1.88}, "birefringence_at_long_wavelengths": 0.009, "birefringence_at_589_nm": 0.011, "abbe_number": 27, "onset_of_direct_absorption_at_1_per_μm_eV": 5.1, "onset_above_band_gap_eV": 0.15, "onset_of_direct_absorption_at_10_per_μm_eV": 5.8, "direct_absorption_at_589_nm_per_μm": 0, "efficiency_of_an_ideal_solar_cell_0.5_μm_thick_by_direct_absorption_percent": 0.0}, "ground_state": {"method": "r²SCAN+rVV10", "program": "dft", "energy_above_hull_meV_per_atom": 0, "magnetic_order": "none"}, "notes_on_the_results": {"notes": ["Every transition is moved up by 0.41 eV, which makes the least direct gap 4.96 eV, as in HSE06. That is also its band gap.", "The transition across r²SCAN+rVV10's least direct gap, at Γ, is allowed: its Kane energy 2|p|²/m is 2.57 eV, as a mean over polarisations.", "Some polarisation reaches 1 per μm at 4.98 eV, and at 5.23 eV all of them do, a spread of 0.25 eV. The first polarisation lies along c and the last nearly perpendicular to the bc plane, 83° apart.", "Up to 12 eV, the mean ε₂, smoothed, has a peak of 6.4 at 7.3 eV.", "Spin–orbit coupling, which is left out, narrows the least direct gap by 0.29 eV, and may move the onsets by as much."]}, "run_times": {"this_property": ["HSE06 single point with band energies (10 atoms, 16 k-points, bands at 3 k-points): 15 s on 16 vCPUs (AMD EPYC).", "r²SCAN+rVV10 single point with independent-particle optics, 2 runs (10 atoms, 48 k-points): 31 s (1 k-point for the optics, 34 empty bands) and 6.9 min (64 empty bands) on 4 vCPUs (AMD EPYC).", "Together these used 34 vCPU-minutes."]}}